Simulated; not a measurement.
{"formula": "C19H15ClN2O", "space_group": "P-1", "property": "orbital make-up of the electronic states", "method": {"name": "r²SCAN+rVV10, with Löwdin's projections of the states", "program": "our DFT code", "known_error": "In our tests on 61 crystals, our DFT code and VASP agreed within 0.05 eV on a centre and 1 point on a share nine times in ten, but another choice of orbitals often changes a share by 10 to 60% of itself, and typically moves a centre by 0.1 eV, or by 0.3 for an early metal's d and 0.7 for a metal's p."}, "notes": ["Our DFT code projects the states on free atoms' orbitals, made orthogonal by Löwdin's method, and our own script averages over energy, so counts and shares are approximate.", "A shell's centre is the mean energy of the middle 80% of its filled states, over all its element's atoms, and its marks are the means around their 10% and 90% points. Its count includes its share of the bonds, so a formally empty shell has one too.", "Energies are from the valence-band top, and states are counted down to −12 eV. A shell may have gaps between its marks, so its centre is a mean and needn't be a level. Weight in a distant band can pull a mark far out, and the centre too.", "The shares of the highest filled and the lowest empty state are means over any states that are degenerate with them. Those within 0.3 eV can differ, since a flatter band nearby can outweigh that state.", "The rest of the states lies in shells that aren't named, such as most elements' outer s, or in no orbital, as between the atoms.", "The remaining notes are on the crystal's structure and ground state.", "In a crystal of molecules, the gap in r²SCAN+rVV10 was typically 35 to 45% narrower than by G₀W₀ in our tests."], "caution": "Some of these results are doubtful; see the notes after them.", "structure": {"cell": {"a": 5.839, "b": 8.156, "c": 15.855, "alpha": 99.93, "beta": 92.48, "gamma": 99.91}, "sites": [["C", "2i", 0.007, 0.159, 0.3418], ["C", "2i", 0.0597, 0.7363, 0.591], ["C", "2i", 0.1256, 0.0105, 0.3338], ["C", "2i", 0.1828, 0.6245, 0.6268], ["C", "2i", 0.1811, 0.6686, 0.7133], ["C", "2i", 0.2154, 0.8759, 0.1975], ["C", "2i", 0.2388, 0.2131, 0.6741], ["C", "2i", 0.226, 0.7097, 0.0501], ["C", "2i", 0.2756, 0.1569, 0.5877], ["C", "2i", 0.3197, 0.0148, 0.2714], ["C", "2i", 0.3171, 0.1244, 0.9561], ["C", "2i", 0.3312, 0.8346, 0.1198], ["C", "2i", 0.3468, 0.6675, 0.9787], ["C", "2i", 0.3529, 0.6534, 0.3966], ["C", "2i", 0.4115, 0.336, 0.7249], ["C", "2i", 0.3882, 0.5991, 0.3108], ["C", "2i", 0.4248, 0.2493, 0.0235], ["C", "2i", 0.44, 0.0827, 0.8852], ["C", "2i", 0.4776, 0.2239, 0.5531], ["H", "2i", 0.0233, 0.7389, 0.5241], ["H", "2i", 0.0484, 0.6458, 0.0527], ["H", "2i", 0.1474, 0.0597, 0.5479], ["H", "2i", 0.1395, 0.0607, 0.9586], ["H", "2i", 0.1894, -0.0028, 0.3976], ["H", "2i", 0.2628, 0.525, 0.593], ["H", "2i", 0.2501, 0.6225, 0.7669], ["H", "2i", 0.1956, 0.5996, 0.423], ["H", "2i", 0.2656, 0.5705, 0.9252], ["H", "2i", 0.2548, 0.506, 0.2707], ["H", "2i", 0.3623, 0.1375, 0.2519], ["H", "2i", 0.3876, 0.3761, 0.7921], ["H", "2i", 0.3538, -0.0137, 0.8325], ["H", "2i", 0.4794, 0.9875, 0.3001], ["H", "2i", 0.5025, 0.1798, 0.486], ["O", "2i", 0.0664, 0.8006, 0.7336], ["N", "2i", 0.0181, 0.7903, 0.2125], ["N", "2i", 0.037, 0.1466, 0.7075], ["Cl", "2i", 0.2713, 0.3006, 0.1129]], "relaxed_in": "r²SCAN+rVV10", "starting_structure": "a measured one from the Crystallography Open Database"}, "values": {"filled_shells": {"C 2p": {"electrons_per_atom": 2.8, "centre_eV": -5.64, "lower_mark_eV": -10.2, "upper_mark_eV": -1.8}, "H 1s": {"electrons_per_atom": 0.7, "centre_eV": -6.73, "lower_mark_eV": -10.5, "upper_mark_eV": -4.1}, "O 2p": {"electrons_per_atom": 4.1, "centre_eV": -6.41, "lower_mark_eV": -10.4, "upper_mark_eV": -3.2}, "N 2p": {"electrons_per_atom": 3.2, "centre_eV": -5.39, "lower_mark_eV": -10.4, "upper_mark_eV": -0.9}, "Cl 3p": {"electrons_per_atom": 5.1, "centre_eV": -4.19, "lower_mark_eV": -7.5, "upper_mark_eV": -2.4}}, "shares_within_0.3_eV_of_the_valence_band_top_percent": {"C 2p": 61, "N 2p": 33, "H 1s": 3, "Cl 3p": 2, "the rest": 2}, "shares_within_0.3_eV_of_the_conduction_band_bottom_percent": {"C 2p": 70, "N 2p": 22, "H 1s": 2, "Cl 3p": 2, "the rest": 5}, "shares_of_the_highest_filled_state_percent": {"C 2p": 63, "N 2p": 31, "H 1s": 2, "Cl 3p": 2, "the rest": 2}, "shares_of_the_lowest_empty_state_percent": {"C 2p": 68, "N 2p": 23, "H 1s": 2, "Cl 3p": 1, "O 2p": 1, "the rest": 5}}, "ground_state": {"method": "r²SCAN+rVV10", "program": "our DFT code", "energy_above_hull_meV_per_atom": 274, "magnetic_order": "none"}, "notes_on_the_results": {"notes": ["What a shell has below the lowest energy that is counted, as in the 2s bands of N, O and F, is left out, so its count can be short. That limit may run through a band here, so the marks and centres of C 2p, H 1s, O 2p and N 2p may depend on it.", "The remaining notes are on the crystal's structure and ground state.", "Its volume ends 8% smaller than in the measured structure from which it began. The calculation leaves out thermal and zero-point expansion."]}, "run_times": {"this_property": ["Our DFT code, r²SCAN+rVV10 single point with density of states (76 atoms, 60 k-points, 280-point k-mesh for the density of states): 3.5 min on 16 vCPUs (Intel Xeon)."]}}